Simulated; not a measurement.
{"formula": "SrTe2F10", "space_group": "C2/c", "property": "Seebeck coefficient against doping and temperature", "of": {"carriers": "electrons"}, "method": {"name": "Boltzmann equation at a constant relaxation time, on r²SCAN's bands with spin–orbit coupling and without rVV10", "program": "The DFT code and BoltzTraP2 26.3.1", "known_error": "In our only tests with gaps over 1 eV in r²SCAN, on three oxides and TiCoSb, whose gaps reach 2.2 eV, it fell short of all 14 measured coefficients, typically by a third."}, "notes": ["BoltzTraP2 interpolated the bands from 236 k-points that symmetry leaves distinct, and misses further points near the edges by about 2 meV.", "Each mass is that of one parabolic band with as many electrons and the same conductivity or Seebeck coefficient.", "The values without an axis are for grains of all orientations side by side. In so low a symmetry the axes are the conductivity's principal ones, which are found anew at each doping and temperature.", "While one sign of carrier conducts, the coefficient depends on how the relaxation time changes with energy, and not on its length. The second set of values has scattering in proportion to the density of states, which in doped crystals missed measurements by more, nearly always falling short, and sometimes had the wrong sign.", "The highest power factor is sought among the dopings of 10¹⁷ to 10²¹ per cm³ that give the coefficient the carriers' own sign, and leave the Fermi level within 0.5 eV of the gap.", "Doping only moves the Fermi level in the static crystal's bands, which is crude at 10²¹ per cm³. Phonon drag and polarons are left out, and whether the crystal can be so doped or so heated isn't calculated.", "The remaining notes are on the crystal's structure and ground state.", "The gap of a halide in r²SCAN+rVV10 is typically 25 to 35% too narrow, by our tests."], "values": {"net_doping_per_cm3": [1e+18, 1e+19, 1e+20, 1e+21], "seebeck_coefficient_microvolt_per_K": {"300 K": [-596, -398, -206, -47], "600 K": [-674, -476, -279, -95], "900 K": [-719, -520, -323, -132]}, "seebeck_coefficient_with_scattering_by_density_of_states_microvolt_per_K": {"300 K": [-537, -340, -151, 5], "600 K": [-620, -422, -225, -44], "900 K": [-669, -471, -273, -84]}, "seebeck_coefficient_by_axis_microvolt_per_K": {"best conducting": {"300 K": [-602, -404, -212, -51], "600 K": [-684, -486, -289, -110], "900 K": [-733, -535, -337, -150]}, "second": {"300 K": [-598, -400, -210, -57], "600 K": [-677, -478, -282, -92], "900 K": [-714, -516, -317, -120]}, "third": {"300 K": [-581, -383, -189, -11], "600 K": [-647, -448, -251, -57], "900 K": [-690, -492, -294, -102]}}, "conductivity_over_relaxation_time_1e18_per_ohm_m_s": {"300 K": [0.017, 0.17, 1.7, 10], "600 K": [0.012, 0.12, 1.1, 7.7], "900 K": [0.0079, 0.079, 0.77, 5.9]}, "conductivity_over_relaxation_time_by_axis_1e18_per_ohm_m_s": {"best conducting": {"300 K": [0.021, 0.21, 2.1, 14], "600 K": [0.015, 0.15, 1.5, 11], "900 K": [0.011, 0.11, 1.1, 8.6]}, "second": {"300 K": [0.019, 0.19, 1.8, 12], "600 K": [0.013, 0.13, 1.3, 9.1], "900 K": [0.009, 0.09, 0.87, 6.7]}, "third": {"300 K": [0.011, 0.11, 1.1, 4.8], "600 K": [0.0064, 0.064, 0.6, 3.3], "900 K": [0.0038, 0.038, 0.37, 2.4]}}, "fermi_level_above_the_conduction_band_bottom_eV": {"300 K": [-0.12, -0.06, 0.01, 0.12], "600 K": [-0.3, -0.18, -0.06, 0.1], "900 K": [-0.51, -0.33, -0.15, 0.06]}, "conductivity_mass_in_electron_masses": {"300 K": [1.6, 1.6, 1.7, 2.7], "600 K": [2.4, 2.4, 2.5, 3.7], "900 K": [3.6, 3.6, 3.7, 4.8]}, "seebeck_mass_in_electron_masses": {"300 K": [2.2, 2.2, 2.2, 1.6], "600 K": [2.0, 2.0, 2.0, 1.7], "900 K": [1.9, 1.9, 1.9, 1.7]}, "highest_power_factor_over_relaxation_time_1e10_W_per_m_K2_s": {"300 K": 7.5, "600 K": 11, "900 K": 12}, "doping_at_that_power_factor_per_cm3": {"300 K": 2e+20, "600 K": 3e+20, "900 K": 5e+20}, "seebeck_coefficient_at_that_power_factor_microvolt_per_K": {"300 K": -165, "600 K": -187, "900 K": -191}, "gap_of_these_bands_eV": 5.54}, "structure": {"cell": {"a": 16.938, "b": 4.642, "c": 9.758, "beta": 110.91}, "sites": [["Sr", "4e", 0, 0.0509, 0.25], ["Te", "8f", 0.1578, 0.4648, 0.5598], ["F", "8f", 0.0587, 0.251, 0.5502], ["F", "8f", 0.0692, 0.4181, 0.8636], ["F", "8f", 0.1055, 0.2657, 0.1567], ["F", "8f", 0.1653, 0.1006, 0.4532], ["F", "8f", 0.2019, 0.2629, 0.7459]], "relaxed_in": "r²SCAN+rVV10", "starting_structure": "a calculated one from the Open Quantum Materials Database"}, "ground_state": {"method": "r²SCAN+rVV10", "program": "dft", "energy_above_hull_meV_per_atom": 0, "magnetic_order": "none"}, "notes_on_the_results": {"notes": ["The bands have a gap of 5.54 eV, against a gap of 5.63 eV without spin–orbit coupling.", "Within 0.3 eV of their bottom, the conduction bands have minima at a point near k = (1, 0.36, 0) (2 valleys) and at the zone-boundary point k = (0.5, 0.5, 0) (one valley, 0.21 eV higher). Here k is in the reciprocal axes of the conventional cell. Valleys with a barrier of under 15 meV between them count as one."]}, "run_times": {"this_property": ["r²SCAN single point (26 atoms, 36 k-points): 19 s on 4 vCPUs (AMD EPYC).", "r²SCAN single point (26 atoms, 108 k-points): 11 s on 16 vCPUs (AMD EPYC).", "r²SCAN single point with band energies, 3 runs (26 atoms, 36 k-points): from 8 s (bands at 15 k-points) to 17 s (bands at 33 k-points) on 16 vCPUs (AMD EPYC), summing to 38 s.", "r²SCAN+SOC single point with band energies, 4 runs (26 atoms, 36 k-points): from 59 s (bands at 35 k-points) to 3.2 min (bands at 98 k-points) on 16 vCPUs (Intel Xeon), summing to 7.5 min.", "BoltzTraP2, band interpolation and Boltzmann transport (26 atoms, 10 bands, 236 irreducible k-points): 4 s on 4 vCPUs (AMD EPYC).", "BoltzTraP2, band interpolation and search for valleys (26 atoms, 10 bands, 236 irreducible k-points): 3 s on 4 vCPUs (AMD EPYC).", "Together these used 2.3 vCPU-hours."]}}